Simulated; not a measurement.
{"formula": "Rb3Co(CN)6", "space_group": "P2_1/c", "property": "spin–orbit splittings at the band edges", "method": {"name": "r²SCAN with spin–orbit coupling", "program": "dft", "known_error": "In our tests on 11 semiconductors with no atom heavier than tellurium, r²SCAN's split-off energies were typically 5% under the measured ones (in Carrier and Wei, arXiv:cond-mat/0403409), while its gaps are usually too narrow, and its spin splittings have had only one test against measurement (Sakano et al., arXiv:1205.3005)."}, "notes": ["The bands, and so the gap, were made self-consistent with spin–orbit coupling, with no atom moved.", "The crystal has an inversion, which with time reversal keeps every level twofold, so no band's spins are split.", "Coordinates of k are in the reciprocal axes of the conventional cell.", "The remaining notes are on the crystal's structure and ground state.", "The gap in r²SCAN is typically 20 to 30% too narrow, by our tests.", "r²SCAN puts the magnetic metals Cr, Fe and Co too low in energy beside many of their compounds, so this crystal's energy above the hull may be too high."], "values": {"r²SCAN_gap_without_the_coupling_eV": 4.84, "r²SCAN_gap_with_the_coupling_eV": 4.81, "valence_top_at": "zone-boundary point k = (0.5, 0.5, −0.5)", "conduction_bottom_at": "near k = (0.33, 0, −0.25)", "valence_spin_splitting_meV": 0, "valence_spin_splitting_coefficient_α_eV_Å": 0, "conduction_spin_splitting_meV": 0, "conduction_spin_splitting_coefficient_α_eV_Å": 0}, "structure": {"cell": {"a": 7.242, "b": 10.615, "c": 8.688, "beta": 108.04}, "sites": [["Rb", "2a", 0, 0, 0], ["Rb", "4e", 0.4986, 0.2281, 0.1269], ["Co", "2c", 0, 0, 0.5], ["C", "4e", 0.1163, 0.6592, 0.0228], ["C", "4e", 0.1738, 0.0556, 0.3925], ["C", "4e", 0.181, 0.0463, 0.6983], ["N", "4e", 0.1952, 0.7439, 0.5406], ["N", "4e", 0.2811, 0.0895, 0.3254], ["N", "4e", 0.2936, 0.0731, 0.8219]], "relaxed_in": "r²SCAN", "starting_structure": "a calculated one from the Materials Cloud three-dimensional crystals database, as copied in the data set Massive Atomic Diversity"}, "ground_state": {"method": "r²SCAN", "program": "dft", "energy_above_hull_meV_per_atom": 38, "magnetic_order": "none"}, "notes_on_the_results": {"notes": ["Without the coupling, neither edge is a threefold level that lies clear of the other bands, so no split-off energy is given."]}, "run_times": {"this_property": ["r²SCAN+SOC single point with band energies (32 atoms, 20 k-points, with a search for the band edges over many further k-points): 45 s on 16 vCPUs (AMD EPYC)."]}}